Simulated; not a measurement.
{"material": "amorphous Hf₆₄Zr₃₆ oxide", "family": "amorphous high-κ oxides", "design": {"base": "Zr", "second": "Hf", "second_percent": 64, "third": null, "third_percent": 0, "fourth": null, "fourth_percent": 0, "nitrogen": 0}, "nominal_atomic_percent": {"Hf": 21.33, "O": 66.67, "Zr": 12.0}, "method": "One cell of this glass, which learned potentials quenched from the melt and DFT then relaxed. One cell's values scatter about the glass's. Springs kept the hot anions from pairing. So fast a quench leaves more disorder than a real glass has, and the composition may really crystallise or unmix. VASP then calculated the cells in r²SCAN+rVV10 at one k-point, without spin. A learned potential proposes how the ions follow a strain or a field, and directions in which it slides are pinned. That can leave one cell's modulus a fifth too high. The moduli are Voigt's averages, an upper bound. Neighbours are counted within 1.32 times the cation's usual distance to its three nearest anions, and their means are over the cations. The mean bond length averages each kind of bond's median. The formation energy is from the elements' crystals and molecules, with no correction. The electrons' responses are plain r²SCAN's. The spectrum is of independent electrons on a finer mesh, with the empty bands raised by HSE06's shift. Tauc's line is fitted where α is 30,000 to 200,000 per cm, and no gap is given where it ends well below the cells' lowest transitions. The index is at 633 nm, from ε∞ in a finite field, with that spectrum's dispersion.", "check_against_measurements": {"summary": "Against measurements on dense films and bulk glasses of oxides and oxynitrides, this method's mean error, and its root-mean-square error in a change, were: density 1% low and 5% (45 cases); Young's modulus 18% low and 21% (29 cases); index 1% high and 3% (34 cases); dielectric constant κ 3% low and 37% (76 cases); Tauc gap 13% low and 23% (31 cases, and 1 with no value). Over amorphous materials of all sorts, they were 1% high and 2% for 50 bond lengths, and 1% high and 13% for 53 coordination numbers. No formation energy or thermal conductivity was compared.", "properties": {"density": {"bar": "met", "least_change_taken_as_resolved": "12%"}, "Young's modulus": {"bar": "missed, with an error in a change of 21% (23% among films), against a bar of 11% and 64% for predicting no change", "least_change_taken_as_resolved": "26%"}, "refractive index": {"bar": "missed, with an error in a change of 4.1% among films, against a bar of 3.5% and 19% for predicting no change", "least_change_taken_as_resolved": "7%"}, "dielectric constant κ": {"bar": "missed, with an error in a change of 37% (45% among films), against a bar of 15% and 90% for predicting no change", "least_change_taken_as_resolved": "57%"}, "Tauc gap": {"bar": "missed, with an error in a change of 23%, against a bar of 9% and 39% for predicting no change", "least_change_taken_as_resolved": "26%"}, "mean bond length": {"bar": "missed, with an error in a change of 2.7% among films, against a bar of 2% and 22% for predicting no change", "least_change_taken_as_resolved": "4%"}, "mean coordination number": {"bar": "missed, with an error in a change of 13% (15% among films), against a bar of 10% and 69% for predicting no change", "least_change_taken_as_resolved": "17%"}}}, "known_limit": "In the comparison with measurements, five of nine films with much La or Zr had a calculated κ of 1.6 to 1.8 times the measured one, though two of LaLuO₃ had a third too little. So a rise in κ that comes from adding either may not be real.", "atoms_in_the_cell": {"Hf": 22, "O": 68, "Zr": 12}, "density_g_per_cm3": 8.029, "youngs_modulus_gpa": 160.806, "mean_coordination": 6.324, "mean_bond_length_angstrom": 2.111, "formation_energy_ev_per_atom": -3.705, "static_dielectric_constant": 21.162, "refractive_index": 2.13, "tauc_gap_ev": 5.318, "bulk_modulus_gpa": 129.348, "shear_modulus_gpa": 62.193, "electronic_dielectric_constant": 4.394, "hse06_gap_between_levels_at_gamma_ev": 5.056, "failures": [], "structure_from_the_learned_potential": {"cubic_cell_side_angstrom": 10.832, "positions_angstrom": {"Hf": [[0.567, 9.798, 0.782], [6.84, 3.125, 7.284], [1.311, 9.595, 4.569], [7.523, 3.169, 3.255], [1.089, 4.624, 9.966], [9.49, 0.966, 5.614], [9.853, 4.275, 6.982], [7.278, 8.721, 5.427], [3.167, 8.035, 10.041], [6.541, 5.524, 5.14], [4.373, 7.896, 7.131], [6.503, 8.858, 10.675], [2.789, 1.389, 10.008], [4.326, 3.209, 5.231], [8.65, 0.69, 8.979], [3.607, 4.185, 2.017], [1.057, 3.548, 4.462], [5.414, 0.027, 8.281], [2.293, 1.19, 2.538], [8.391, 3.87, 10.216], [10.114, 1.962, 1.182], [3.232, 6.731, 4.288]], "O": [[4.738, 4.854, 0.301], [4.916, 7.641, 0.295], [10.57, 10.792, 4.427], [10.035, 6.134, 2.777], [3.368, 8.791, 4.857], [9.063, 5.218, 8.87], [6.95, 5.257, 3.2], [10.826, 8.056, 8.68], [0.202, 2.425, 6.11], [5.567, 3.195, 2.244], [4.516, 5.121, 4.665], [7.18, 7.758, 1.665], [4.872, 9.019, 9.049], [1.395, 7.609, 3.585], [1.562, 10.117, 2.512], [5.568, 7.275, 5.572], [6.943, 1.151, 7.58], [2.439, 0.558, 4.543], [5.38, 9.672, 6.543], [2.538, 8.432, 8.012], [2.465, 3.361, 5.976], [4.529, 1.274, 5.736], [2.003, 5.181, 3.485], [7.562, 5.361, 0.469], [9.628, 0.095, 1.755], [2.123, 9.975, 10.066], [4.875, 3.719, 7.243], [6.511, 3.767, 9.219], [6.126, 9.429, 3.825], [1.255, 1.244, 8.566], [10.57, 4.878, 5.072], [0.524, 8.124, 5.835], [9.774, 0.003, 7.418], [0.763, 4.795, 7.942], [1.197, 1.096, 0.677], [7.132, 1.259, 2.791], [4.83, 0.79, 10.298], [2.91, 6.537, 6.29], [8.049, 6.822, 5.094], [8.179, 7.824, 10.184], [10.013, 6.395, 6.815], [4.914, 6.444, 8.376], [1.503, 10.409, 6.551], [1.92, 7.981, 0.773], [4.273, 0.34, 2.649], [4.131, 6.229, 2.478], [8.807, 2.628, 4.695], [10.249, 8.313, 1.364], [10.501, 3.263, 10.43], [7.806, 8.351, 7.324], [6.641, 10.288, 1.195], [3.427, 2.241, 1.068], [1.993, 4.795, 0.978], [10.648, 5.953, 0.174], [8.852, 2.72, 8.052], [3.102, 2.888, 3.548], [2.384, 6.242, 9.382], [3.665, 1.012, 8.129], [8.355, 1.83, 10.621], [2.819, 3.417, 9.504], [8.844, 3.41, 1.757], [6.371, 3.351, 5.129], [7.897, 10.686, 5.071], [7.134, 10.286, 9.364], [8.925, 8.672, 3.933], [7.817, 4.757, 6.603], [0.566, 2.41, 2.853], [10.195, 10.497, 9.955]], "Zr": [[5.49, 1.266, 1.391], [5.91, 6.147, 1.48], [8.966, 6.826, 1.142], [1.049, 6.472, 1.857], [4.532, 4.641, 9.112], [4.553, 10.431, 4.603], [8.968, 7.25, 8.413], [1.226, 6.818, 7.431], [7.998, 10.189, 2.859], [2.187, 1.443, 6.739], [10.026, 6.983, 4.687], [0.704, 10.018, 8.368]]}}, "structure_relaxed_by_dft": {"cubic_cell_side_angstrom": 10.811, "positions_angstrom": {"Hf": [[0.571, 9.765, 0.78], [6.831, 3.11, 7.257], [1.293, 9.59, 4.562], [7.523, 3.193, 3.248], [1.073, 4.606, 9.941], [9.462, 0.989, 5.633], [9.825, 4.261, 6.946], [7.268, 8.71, 5.42], [3.163, 8.009, 10.026], [6.528, 5.532, 5.136], [4.375, 7.885, 7.132], [6.5, 8.845, 10.656], [2.785, 1.371, 9.988], [4.324, 3.218, 5.195], [8.646, 0.686, 8.954], [3.588, 4.181, 2.005], [1.06, 3.531, 4.447], [5.415, 0.025, 8.274], [2.294, 1.185, 2.528], [8.369, 3.865, 10.22], [10.108, 1.947, 1.155], [3.207, 6.724, 4.273]], "O": [[4.719, 4.839, 0.306], [4.9, 7.631, 0.298], [10.541, 10.804, 4.43], [9.996, 6.099, 2.791], [3.342, 8.779, 4.798], [9.043, 5.178, 8.851], [6.942, 5.267, 3.19], [10.799, 8.022, 8.682], [0.222, 2.413, 6.085], [5.551, 3.2, 2.271], [4.507, 5.128, 4.641], [7.154, 7.756, 1.666], [4.874, 8.994, 9.03], [1.324, 7.584, 3.61], [1.566, 10.087, 2.508], [5.555, 7.274, 5.566], [6.938, 1.134, 7.551], [2.426, 0.571, 4.53], [5.346, 9.665, 6.529], [2.538, 8.413, 8.008], [2.471, 3.371, 5.959], [4.517, 1.289, 5.719], [2.001, 5.169, 3.469], [7.524, 5.359, 0.455], [9.632, 0.078, 1.745], [2.131, 9.946, 10.051], [4.876, 3.73, 7.213], [6.502, 3.725, 9.204], [6.118, 9.412, 3.825], [1.259, 1.226, 8.547], [10.593, 4.891, 5.072], [0.523, 8.133, 5.861], [9.767, 10.781, 7.397], [0.743, 4.779, 7.925], [1.205, 1.084, 0.668], [7.14, 1.279, 2.797], [4.823, 0.771, 10.283], [2.909, 6.535, 6.274], [8.033, 6.818, 5.09], [8.165, 7.806, 10.172], [9.987, 6.388, 6.802], [4.899, 6.429, 8.382], [1.537, 10.384, 6.537], [1.915, 7.948, 0.773], [4.271, 0.359, 2.651], [4.105, 6.231, 2.471], [8.806, 2.682, 4.714], [10.241, 8.268, 1.363], [10.483, 3.216, 10.374], [7.757, 8.335, 7.328], [6.638, 10.277, 1.203], [3.426, 2.243, 1.058], [1.975, 4.783, 0.969], [10.592, 5.901, 0.182], [8.85, 2.675, 7.973], [3.082, 2.883, 3.537], [2.365, 6.218, 9.358], [3.675, 1.016, 8.117], [8.322, 1.818, 10.599], [2.804, 3.4, 9.479], [8.829, 3.414, 1.724], [6.372, 3.363, 5.114], [7.889, 10.677, 5.057], [7.132, 10.266, 9.354], [8.923, 8.664, 3.934], [7.797, 4.766, 6.612], [0.561, 2.401, 2.829], [10.185, 10.489, 9.939]], "Zr": [[5.5, 1.272, 1.387], [5.881, 6.147, 1.478], [8.931, 6.802, 1.172], [1.024, 6.453, 1.854], [4.516, 4.609, 9.093], [4.54, 10.416, 4.591], [8.934, 7.216, 8.4], [1.224, 6.794, 7.42], [7.999, 10.185, 2.862], [2.201, 1.449, 6.723], [10.026, 6.979, 4.689], [0.711, 9.98, 8.339]]}}, "run_times": ["melt and quench on the learned potential PET-MAD-S 1.6, 6 runs (99 to 102 atoms): 6,183 to 7,429 s each on 4 vCPUs (AMD EPYC).", "r²SCAN+rVV10 relaxation in VASP, 6 runs (99 to 102 atoms): 287 to 1,202 s each on 16 vCPUs (AMD EPYC, Intel Xeon).", "r²SCAN response to a field in VASP, 4 runs (99 to 102 atoms): 1,475 to 4,545 s each on 16 vCPUs (AMD EPYC).", "r²SCAN+rVV10 force constants in VASP, 4 runs (99 to 102 atoms): 515 to 821 s each on 16 vCPUs (AMD EPYC, Intel Xeon).", "r²SCAN+rVV10 elastic constants in VASP, 6 runs (99 to 102 atoms): 889 to 1,185 s each on 16 vCPUs (AMD EPYC, Intel Xeon).", "HSE06 levels in VASP, 4 runs (99 to 102 atoms): 216 to 321 s each on 16 vCPUs (AMD EPYC).", "r²SCAN optical spectrum in VASP, 4 runs (99 to 102 atoms): 567 to 594 s each on 16 vCPUs (AMD EPYC, Intel Xeon)."]}